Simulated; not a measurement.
{"formula": "Ba2MnSe3", "space_group": "Pnma", "property": "lattice thermal conductivity", "of": {"temperature_K": 300}, "method": {"name": "the phonons' Boltzmann equation with three-phonon, four-phonon and isotope scattering but none by spins, and wave-like tunnelling between branches, on forces from r²SCAN+rVV10", "program": "The DFT code, phono3py 4.13 and FourPhonon 1.3, with our own scripts for the force constants", "known_error": "In our test of r²SCAN near 300 K on 44 crystals that are bonded in three dimensions, it lay typically 13% above single crystals' measured values and 50% above polycrystals', and one in ten was off by a factor of 2. None of those was a metal or a magnet, or held hydrogen."}, "notes": ["The conductivity is a mean over directions, for the perfect lattice as it is at 0 K, whether or not that survives to this temperature.", "The force constants were fitted to the forces in 30 randomly displaced supercells, with Born charges found by perturbation theory with PBEsol+U, on the crystal as relaxed in that, with a U of 3.9 eV on Mn.", "The strongest bonds set the cubic forces' share, which says little of a loosely held atom.", "The carriers' medians are weighted by the heat that each mode carries, and that of the free path needn't be the product of the other two. These medians follow whichever modes still carry the heat, so more scattering can raise them.", "Branches are counted from the lowest at each wavevector.", "The phonons' mesh has 273 wavevectors, and a listed mode's share of the heat is that of all its equivalent wavevectors together. The modes nearest Γ also stand for the longer waves that the mesh misses, so their shares, and those of the lowest frequencies, depend on the mesh.", "Tunnelling between branches is in the conductivity, and is left out of the shares of the heat and of the medians.", "The grains' walls are taken to scatter every phonon. The values by axis within one grain have the bulk crystal's tunnelling.", "An element's sites are numbered in the order in which the structure lists them.", "The heat capacity and the diffusivity too are the vibrations' alone.", "Wavevectors q are in the reciprocal axes of the conventional cell.", "The remaining notes are on the crystal's structure and ground state.", "Without a U, the gap in r²SCAN+rVV10 of a compound with moments on an open d shell can be several times too narrow.", "r²SCAN+rVV10 can choose the wrong magnetic order, or give one to a crystal that really has none."], "values": {"conductivity_W_per_m_K": 1.9, "conductivity_by_axis_W_per_m_K": {"a": 1.6, "b": 2.6, "c": 1.4}, "isotopically_pure_conductivity_W_per_m_K": 1.9, "conductivity_in_100_nm_grains_W_per_m_K": 1.4, "conductivity_by_axis_within_one_100_nm_grain_W_per_m_K": {"a": 1.2, "b": 2.1, "c": 1.0}, "frequency_below_which_heat_is_carried_in_100_nm_grains_cm-1": {"50%": 47, "90%": 100}, "percent_of_heat_by_the_lowest_three_branches_in_100_nm_grains": 41, "lattice_thermal_diffusivity_mm2_per_s": 1.4, "isochoric_heat_capacity_MJ_per_m3_K": 1.34, "heat_carriers": {"median_free_path_nm": 22, "median_speed_km_per_s": 1.7, "median_lifetime_ps": 13, "percent_of_heat_capacity_that_carries_half_the_heat": 1.5}, "frequency_below_which_heat_is_carried_cm-1": {"50%": 39, "90%": 90}, "percent_of_heat_by_frequency_cm-1": {"0 to 20": 16, "20 to 40": 35, "40 to 60": 23, "60 to 80": 13, "80 to 100": 6, "100 to 120": 3, "over 120": 5}, "percent_of_heat_by_branch": {"1": 19, "2": 16, "3": 14, "4": 5, "5": 11, "6": 3, "7 to 72": 32}, "modes_that_carry_the_most_heat": [{"branch": 3, "at": "q = (0, 1/13, 0)", "equivalent_wavevectors": 2, "frequency_cm-1": 21, "speed_km_per_s": 3.7, "lifetime_ps": 50, "percent_of_heat": 3.0}, {"branch": 5, "at": "q = (1/7, 1/13, 1/3)", "equivalent_wavevectors": 8, "frequency_cm-1": 37, "speed_km_per_s": 3.4, "lifetime_ps": 14, "percent_of_heat": 2.3}, {"branch": 5, "at": "q = (1/7, 0, 1/3)", "equivalent_wavevectors": 4, "frequency_cm-1": 30, "speed_km_per_s": 3.5, "lifetime_ps": 21, "percent_of_heat": 2.1}, {"branch": 3, "at": "q = (0, 0, 1/3)", "equivalent_wavevectors": 2, "frequency_cm-1": 23, "speed_km_per_s": 3.6, "lifetime_ps": 27, "percent_of_heat": 1.9}, {"branch": 3, "at": "q = (1/7, 0, 0)", "equivalent_wavevectors": 2, "frequency_cm-1": 18, "speed_km_per_s": 3.4, "lifetime_ps": 41, "percent_of_heat": 1.9}, {"branch": 3, "at": "q = (1/7, 1/13, 0)", "equivalent_wavevectors": 4, "frequency_cm-1": 30, "speed_km_per_s": 3.7, "lifetime_ps": 18, "percent_of_heat": 1.8}, {"branch": 1, "at": "q = (1/7, 1/13, 0)", "equivalent_wavevectors": 4, "frequency_cm-1": 14, "speed_km_per_s": 1.8, "lifetime_ps": 72, "percent_of_heat": 1.8}, {"branch": 5, "at": "q = (0, 1/13, 1/3)", "equivalent_wavevectors": 4, "frequency_cm-1": 31, "speed_km_per_s": 3.6, "lifetime_ps": 17, "percent_of_heat": 1.7}], "heat_capacity_weighted_anharmonic_linewidth_percent_of_frequency": 1.3, "cubic_forces_at_classical_thermal_displacements_percent_of_harmonic": 21, "four_phonon_percent_of_heat_carrying_phonons_scattering": 7, "tunnelling_percent_of_conductivity": 7}, "structure": {"cell": {"a": 9.117, "b": 4.46, "c": 17.721}, "sites": [["Ba", "4c", 0.0813, 0.25, 0.2129], ["Ba", "4c", 0.2436, 0.25, 0.9568], ["Mn", "4c", 0.1278, 0.25, 0.6336], ["Se", "4c", -0.0016, 0.25, 0.3996], ["Se", "4c", 0.1827, 0.25, 0.7731], ["Se", "4c", 0.3757, 0.25, 0.572]], "relaxed_in": "r²SCAN+rVV10", "starting_structure": "a measured one from the Crystallography Open Database"}, "ground_state": {"method": "r²SCAN+rVV10", "program": "dft", "energy_above_hull_meV_per_atom": 0, "magnetic_order": "antiferromagnetic"}, "notes_on_the_results": {"notes": ["The forces are those of the antiferromagnetic state that was calculated, at 0 K. Its spins then have less symmetry than the crystal, so the fit averages the force constants over their domains, and misses the harmonic forces by 0.3%. Heat that the spins carry is left out, and so is their scattering of phonons. That scattering would lower the lattice's part, above all where the spins are disordered. In our test at 300 K, MnF₂, MnO and MnTe, and NiO and Fe₂O₃ with a U, came out at 0.7 to 1.4 times their measured conductivities, but Cr₂O₃ at 3.4 times.", "The conductivity would be 8% higher without four-phonon scattering, and 1% lower in the relaxation-time approximation.", "Our own correction for the longest sound waves, which phono3py's mesh samples poorly, gives 11% of the conductivity.", "Tunnelling isn't calculated again for the mean values without four-phonon scattering, with one isotope of each element and in grains, but is held at 0.14 W/(m K).", "By the fitted force constants, the lowest optical mode at Γ is 34 cm⁻¹, moving the atoms mostly along a, with 57% of its kinetic energy on Ba (48% on Ba1) and 37% on Se (27% on Se2); and the lowest mode of the waves that double the cell, at q = (0, 0, 1/2), is 20 cm⁻¹, moving the atoms mostly along b, with 49% of its kinetic energy on Ba (25% on Ba2 and 24% on Ba1) and 41% on Se (14% on Se3 and 14% on Se2). Under 40 cm⁻¹ the fit can be off by tens of cm⁻¹, and can hide a weak instability.", "A separate calculation of its harmonic spectrum, by frozen waves, found no imaginary mode at its own wavevectors."]}, "run_times": {"this_property": ["Drawing of randomly displaced supercells: 3 s on 4 vCPUs (Intel Xeon).", "r²SCAN+rVV10 single point, 32 runs (spin-polarised): from 83 s (144 atoms, 2 k-points) to 5.8 min (240 atoms, 2 k-points) on 16 vCPUs (AMD EPYC), summing to 98 min.", "r²SCAN+rVV10 single point, out of memory, 2 runs (240 atoms, 2×2×2 k-mesh, spin-polarised): 12 to 16 s each on 16 vCPUs (AMD EPYC).", "PBEsol+U single point, 2 runs (48 atoms, spin-polarised): 29 s (8 k-points) and 43 s (36 k-points) on 16 vCPUs (AMD EPYC).", "PBEsol+U relaxation (48 atoms, 8 k-points, spin-polarised, 5 steps): 44 s on 16 vCPUs (AMD EPYC).", "PBEsol+U single point with band energies, 2 runs (48 atoms, 36 k-points, spin-polarised): 64 s (bands at 5 k-points) and 2.5 min (bands at 34 k-points) on 16 vCPUs (AMD EPYC).", "PBEsol+U DFPT permittivity and Born charges with their ground state (48 atoms, 12 k-points, 72-point k-mesh for the field's response in a reduced basis, spin-polarised): 24 min on 32 vCPUs (AMD EPYC).", "phono3py and FourPhonon, phonon Boltzmann transport with three-phonon scattering and randomly sampled four-phonon processes, after a fit of force constants to given forces (24 atoms, 273 three-phonon q-points): 4.7 min on 16 vCPUs (Intel Xeon).", "Together these used 42 vCPU-hours."]}}